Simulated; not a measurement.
{"formula": "Ca2Zn4Ga3Al", "space_group": "P-4m2", "property": "optical response and colour of a metal", "method": {"name": "r²SCAN", "program": "dft", "known_error": "In our tests on 21 metals, its reflectance near 633 nm missed the measured one by 4 percentage points in the median, but by 19 to 28 in copper, TiN and AuAl₂, and in an earlier test by 38 in VN."}, "notes": ["The spectrum is that of independent particles, without local fields or spin–orbit coupling. The free electrons' damping isn't calculated, but taken as 0.1 eV. The transitions between bands are smeared by 0.1 eV, and their lifetimes, which would smooth peaks and dips, are left out.", "A reflectance is a flat surface's at normal incidence, and the colour is that of its mirror reflection in daylight. They and ε are means over polarisations. The film is free-standing and has that mean ε, and the sunlight is AM1.5G. The sphere is far smaller than the wavelength, and a value for a range is a mean over photon energy. The dip is the lowest clear local minimum from 390 to 750 nm, and its place is only rough.", "The lowest plasmon is taken as the first energy at which ε₁ rises through zero with an ε₂ under 2, or under 5 if that zero is sharp. The strongest peak of energy loss can lie far higher. Over 8 eV ε₁ often grazes zero, so the plasmon can be many eV wide, and another zero could have counted. Its energy hasn't been tested against measurement."], "structure": {"cell": {"a": 4.127, "c": 11.018}, "sites": [["Ca", "2g", 0, 0.5, 0.2455], ["Zn", "1a", 0, 0, 0], ["Zn", "1b", 0.5, 0.5, 0], ["Zn", "2g", 0, 0.5, 0.6406], ["Ga", "1c", 0.5, 0.5, 0.5], ["Ga", "2g", 0, 0.5, 0.8641], ["Al", "1d", 0, 0, 0.5]], "relaxed_in": "r²SCAN", "starting_structure": "a calculated one from the Alexandria database"}, "values": {"unscreened_plasma_energy_of_free_electrons_eV": 6.02, "least_unscreened_plasma_energy_over_polarisations_eV": 5.62, "polarisation_of_plasmon_and_onset": "none, as they are those of the mean ε", "lowest_plasmon_eV": 13.13, "interband_onset_eV": null, "reflectance_percent": {"450 nm": 52, "550 nm": 55, "633 nm": 54, "650 nm": 52}, "permittivity_at_633_nm": {"ε1": 2.2, "ε2": 22}, "dip_in_reflectance": {"wavelength_nm": 440, "reflectance_percent": 52}, "interband_ε2": {"0.5 eV": 30, "0.75 eV": 23, "1 eV": 15, "1.25 eV": 11, "1.5 eV": 12, "2 eV": 22, "3 eV": 17, "5 eV": 5.3}, "colour_CIELAB": {"L*": 79, "a*": -2, "b*": 2, "C*": 3}, "sunlight_absorbed_by_an_opaque_piece_percent": 38, "daylight_through_a_10_nm_film_percent": 21, "width_of_hyperbolic_range_eV": 0.0, "absorption_of_a_small_sphere_in_water_um2_per_um3": {"400 to 700 nm": 14, "700 to 1350 nm": 7.7}, "mean_interband_ε2_from_800_to_2500_nm": 17}, "ground_state": {"method": "r²SCAN", "program": "dft", "energy_above_hull_meV_per_atom": 15, "magnetic_order": "none"}, "notes_on_the_results": {"notes": ["The free electrons' plasma energy is 6.02 eV (6.2 across c and 5.6 along c). The mean ε₁ first rises through zero at 1.59 eV, but with an ε₂ of 14 that is too damped to count as a plasmon. The lowest zero that is sharp, or has little loss, is the plasmon at 13.13 eV.", "Up to 8 eV, the mean ε₂ of the transitions between bands has a local peak of 21 at 2.0 eV. It is already over 1 at 0.3 eV, the lowest energy that is looked at, so no onset is given. A clear window, in which it stays under 1 just above the plasmon, is looked for only where the plasmon lies under 5 eV.", "At 633 nm, by axis, ε is −0.66 + 25i across c and 7.8 + 17i along c. Depending on the polarisation, it reflects 58% across c and 46% along c, a contrast of 12 points.", "Between 0.5 and 5 eV, a small sphere of it in water absorbs with its most prominent peak at 1.52 eV, where its cross-section for each volume is 14 μm² per μm³ and ε is −3.5 + 7.6i for the polarisation that absorbs most. By 5 eV that cross-section has risen further, to 86. The sphere's plasmon needs ε₁ near −3.5 and a small ε₂.", "From 1.95 eV to 2.30 eV, ε₁ is negative for one polarisation and positive for another. But to count as hyperbolic it has to be larger in size than ε₂ in both, and no such range is 0.05 eV wide. Within that stretch it comes nearest at 2.12 eV, where ε is −3.8 + 20i across c and 5.4 + 22i along c."]}, "run_times": {"this_property": ["r²SCAN single point with independent-particle optics (10 atoms, 324 k-points, 162-point k-mesh for the optics, 122 bands, k·p interpolation between the k-points): 91 s on 4 vCPUs (AMD EPYC)."]}}